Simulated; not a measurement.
{"formula": "Y4PtTe2Se", "space_group": "P2/m", "property": "electric field gradients and quadrupole couplings", "method": {"name": "r²SCAN+rVV10", "program": "dft", "known_error": "In our tests on 74 crystals, 83 quadrupole couplings of various elements lay typically 10% from the measured ones, and within 25% four times in five, though small ones can be far off."}, "notes": ["The gradients are for atoms at rest. Vzz is the tensor's principal value of largest size. A site's number counts its element's sites in the structure's order.", "Spin–orbit coupling is left out, which can move the gradients at and beside Pt and Te. In our tests it moved some heavy elements' by next to nothing, and Bi's in Bi₂Se₃ by over half."], "caution": "Some of these results are doubtful; see the notes after them.", "values": {"sites": {"Y1": {"Vzz_1e21_V_per_m2": -4.81, "asymmetry": 0.18}, "Y2": {"Vzz_1e21_V_per_m2": 2.2, "asymmetry": 0.84}, "Pt": {"Vzz_1e21_V_per_m2": null}, "Te1": {"Vzz_1e21_V_per_m2": 4.26, "asymmetry": 0.28}, "Te2": {"Vzz_1e21_V_per_m2": 6.03, "asymmetry": 0.83}, "Se": {"Vzz_1e21_V_per_m2": -2.02, "asymmetry": 0.19, "Vzz_axis": "at 75° to its shortest bond (to Y)"}}}, "structure": {"cell": {"a": 7.388, "b": 4.123, "c": 7.46, "beta": 108.86}, "sites": [["Y", "2m", 0.2508, 0, 0.7769], ["Y", "2n", 0.2216, 0.5, 0.2109], ["Pt", "1a", 0, 0, 0], ["Te", "1f", 0, 0.5, 0.5], ["Te", "1g", 0.5, 0, 0.5], ["Se", "1e", 0.5, 0.5, 0]], "relaxed_in": "r²SCAN+rVV10", "starting_structure": "a calculated one from the Alexandria database"}, "ground_state": {"method": "r²SCAN+rVV10", "program": "dft", "energy_above_hull_meV_per_atom": 27, "magnetic_order": "none"}, "notes_on_the_results": {"notes": ["In 10²¹ V/m², Vzz comes out as −34.9 (asymmetry 0.20) at Pt. That isn't given as a value, since it's what is left of large parts that cancel, on which our codes have disagreed.", "By Löwdin's projections, Se's p orbital along the axis of Vzz holds 1.58 electrons, and the two across it 1.57 each on average. These counts move charge from anions to cations, so they compare only between sites with like neighbours, and to about 0.03 electron. In our tests an imbalance of under 0.2 electron followed the gradient poorly.", "At Y1, Y2, Te1 and Te2, a coarser mesh of k-points may change the gradient by up to a quarter, or by 0.04 × 10²¹ V/m² where it is small.", "Where the asymmetry is near 1, Vzz's sign and axis say little."]}, "run_times": {"this_property": ["r²SCAN+rVV10 single point with electric field gradients, 2 runs (8 atoms): 21 s (864 k-points) and 35 s (1,760 k-points) on 16 vCPUs (AMD EPYC).", "r²SCAN+rVV10 single point (8 atoms, 384 k-points): 21 s on 16 vCPUs (Intel Xeon).", "Together these used 21 vCPU-minutes."]}}